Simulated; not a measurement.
{"formula": "GaSnS3", "space_group": "P2_1", "property": "optical response and colour of a metal", "method": {"name": "r²SCAN+rVV10", "program": "dft", "known_error": "In our tests on 21 metals, its reflectance near 633 nm missed the measured one by 4 percentage points in the median, but by 19 to 28 in copper, TiN and AuAl₂, and in an earlier test by 38 in VN."}, "notes": ["The spectrum is that of independent particles, without local fields or spin–orbit coupling. The free electrons' damping isn't calculated, but taken as 0.1 eV. The transitions between bands are smeared by 0.1 eV, and their lifetimes, which would smooth peaks and dips, are left out.", "A reflectance is a flat surface's at normal incidence, and the colour is that of its mirror reflection in daylight. They and ε are means over polarisations. The film is free-standing and has that mean ε, and the sunlight is AM1.5G. The sphere is far smaller than the wavelength, and a value for a range is a mean over photon energy.", "Local fields would change ε most for light polarised perpendicular to its layers.", "The lowest plasmon is taken as the first energy at which ε₁ rises through zero with an ε₂ under 2, or under 5 if that zero is sharp. The strongest peak of energy loss can lie far higher."], "structure": {"cell": {"a": 3.724, "b": 6.299, "c": 9.87, "beta": 97.49}, "sites": [["Ga", "2a", 0.0755, 0, 0.2341], ["Sn", "2a", 0.3955, 0.9446, 0.6663], ["S", "2a", 0.0653, 0.648, 0.1963], ["S", "2a", 0.127, 0.1717, 0.4437], ["S", "2a", 0.4613, 0.6511, 0.8678]], "relaxed_in": "r²SCAN+rVV10", "starting_structure": "a calculated one from the Alexandria database"}, "values": {"unscreened_plasma_energy_of_free_electrons_eV": 1.93, "least_unscreened_plasma_energy_over_polarisations_eV": 0.67, "polarisation_of_plasmon_and_onset": "in the direction in which the crystal conducts best", "lowest_plasmon_eV": 0.89, "interband_onset_eV": 2.07, "width_of_clear_window_above_plasmon_eV": 1.18, "reflectance_percent": {"450 nm": 29, "550 nm": 30, "633 nm": 25, "650 nm": 24}, "permittivity_at_633_nm": {"ε1": 9.2, "ε2": 0.5}, "interband_ε2": {"0.5 eV": 1.9, "0.75 eV": 7.9, "1 eV": 6.9, "1.25 eV": 2.2, "1.5 eV": 0.16, "2 eV": 0.66, "3 eV": 5.8, "5 eV": 9.1}, "colour_CIELAB": {"L*": 61, "a*": -4, "b*": -1, "C*": 4}, "sunlight_absorbed_by_an_opaque_piece_percent": 72, "daylight_through_a_10_nm_film_percent": 62, "width_of_hyperbolic_range_eV": 0.47, "absorption_of_a_small_sphere_in_water_um2_per_um3": {"400 to 700 nm": 5.3, "700 to 1350 nm": 4.2}, "mean_interband_ε2_from_800_to_2500_nm": 4.4}, "ground_state": {"method": "r²SCAN+rVV10", "program": "dft", "energy_above_hull_meV_per_atom": 95, "magnetic_order": "none"}, "notes_on_the_results": {"notes": ["The free electrons' plasma energy is 1.93 eV (2.6 along b, 2.0 at 4° from a and 0.7 nearly perpendicular to the ab plane). The plasmon is given for light polarised in the direction in which the crystal conducts best. With the transitions between bands, the lowest plasmon lies at 0.89 eV, where that polarisation's ε₁ rises through zero and ε₂, with the free electrons' part, is 1.8.", "Up to 8 eV, the mean ε₂ of the transitions between bands has local peaks of 9.0 at 0.8 eV, 7.4 at 3.2 eV and 12 at 5.6 eV. For light polarised in the direction in which the crystal conducts best, the ε₂ of the transitions between bands first reaches 1 at 2.07 eV. It stays under 1 from the plasmon up to 2.07 eV, which is a clear window of 1.18 eV.", "At 633 nm, depending on the polarisation, the reflectance runs from 23 to 27%, a contrast of 4 points.", "Between 0.5 and 5 eV, a small sphere of it in water absorbs with its most prominent peak at 1.34 eV, where its cross-section for each volume is 14 μm² per μm³ and ε is −2.3 + 3.0i for the polarisation that absorbs most. By 5 eV that cross-section has risen further, to 30. The sphere's plasmon needs ε₁ near −3.5 and a small ε₂.", "From 0.3 eV, the lowest energy that is looked at, to 0.77 eV the crystal is hyperbolic: ε₁ is negative for one polarisation and positive for another, and in both larger in size than ε₂. The loss matters least at 0.47 eV, where ε is −20 + 6.3i along b and 18 + 4.7i at 26° from c. Its upper end is set by the negative ε₁, and just beyond it ε is −2.1 + 2.2i along b."]}, "run_times": {"this_property": ["r²SCAN+rVV10 single point with independent-particle optics (10 atoms, 288 k-points, 144-point k-mesh for the optics, 111 bands, k·p interpolation between the k-points): 35 s on 16 vCPUs (AMD EPYC)."]}}